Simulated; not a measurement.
{"formula": "TiW2", "space_group": "I4/mmm", "property": "Bader charges", "method": {"name": "r²SCAN, with Bader's analysis of the density", "program": "our DFT code", "known_error": "In our tests on over 100 crystals, our DFT code's and VASP's mean charges of an element differed by 0.01 e in the median, and by about 0.3 e at most, in perchlorates, where our DFT code's match a calculation with all the electrons."}, "notes": ["A Bader charge is not an oxidation state: in a salt it's usually smaller, and in an alloy it also counts how the atoms share the space.", "Our own script averages the atoms' charges, and gives any maximum of the density on a bond between two like atoms of a non-metal or metalloid to those atoms.", "Electrons between the atoms, as in an electride, count as an atom's unless the density has a maximum there.", "The values leave out spin–orbit coupling."], "caution": "The crystal's structure or ground state is in some doubt; see the notes after the results.", "structure": {"cell": {"a": 3.161, "c": 9.565}, "sites": [["Ti", "2a", 0, 0, 0], ["W", "4e", 0, 0, 0.3269]], "relaxed_in": "r²SCAN", "starting_structure": "a calculated one from the Alexandria database"}, "values": {"mean_charges_e": {"Ti": 1.21, "W": -0.61}, "mean_basin_volumes_Å3": {"Ti": 10.0, "W": 18.9}}, "ground_state": {"method": "r²SCAN", "program": "our DFT code", "energy_above_hull_meV_per_atom": 43, "magnetic_order": "none"}, "notes_on_the_results": {"notes": ["The remaining notes are on the crystal's structure and ground state.", "Another structure of this formula, one built by analogy with a form of Ti₂W₃Mo, in space group P-3m1, lies 33 meV per atom below the crystal."]}, "run_times": {"this_property": ["Our DFT code, r²SCAN single point with Bader charges (3 atoms, 4,608 k-points): 23 s on 4 vCPUs (Intel Xeon)."]}}